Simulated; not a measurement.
{"step": "SiBr2Cl2* → SiBr2Cl* + Cl*", "face": "ScSi(010)", "about": "Part of a network of reactions for the thermal atomic layer deposition of ScSi on itself. The slab was cut from the crystal at rev-vdW-DF2's lattice (a = 3.975, b = 9.870, c = 3.658 Å), and is 7.6 Å thick, with its lowest 50% of atoms held and Sc and Si outermost. In rev-vdW-DF2 it had the lowest surface energy of 26 endings of 9 low-index faces that aren't polar, each in its smallest cell, at chemical potentials midway between those of the film's equilibria with its two neighbouring solids. In rev-vdW-DF2's tests of this slab with Cl, CO and an adatom, a finer k-mesh than the energies' moved an energy of adsorption by up to 0.01 eV (0.6%), a wider cell (where the site was the same) by 0.007 eV (0.3%), and more held layers by 0.02 eV (1.1%), where the percentages are of those energies' mean size. Its low work function can bring the program's warning of density in the vacuum, but 7.5 Å more vacuum moved the energies of HN(CH₃)₂, CH₃ and Br by at most 0.001 eV (0.1% of their binding).", "method": "Plane-wave PAW DFT in our DFT code. rev-vdW-DF2 made the structures and vibrations, from starts that learned potentials proposed, and r²SCAN+rVV10, optB88-vdW and RPBE are single points on those structures. optB88-vdW is close kin to rev-vdW-DF2, so their agreement shows little, and RPBE has no dispersion, so it binds large fragments too weakly. A star marks what is adsorbed. Each fragment is alone in its cell on a clean face, where a film that grows is crowded and rough. Energies are electronic, with no zero-point energy unless they say so. The slab is Sc32Si32, with its lowest 32 atoms held, in a cell of 1.16 nm² by 27.5 Å, with a dipole correction. Its k-mesh is 2×2 shifted for structures and 3×3 for energies, which are extrapolated from a Gaussian smearing of 0.2 eV. Each energy had a search for lower electronic states. rev-vdW-DF2's also tested for a magnet, and the other methods have spin only where it found one. Wavenumbers are with the slab held still, so by the reduced mass the stretch of a bond to one of its atoms is too low, by up to about half where that atom is much the lighter. Reactants and products are each at their lowest found, and apart, from runs that aren't among those timed here. For a metal complex that any cycle doses, a whole silane, H2, O2, O3 and N2O, that is only among the forms in which it lands from the gas. Free molecules and solids were relaxed in rev-vdW-DF2 too, in cells and meshes of their own, and each method has one cutoff for them and the slab. Atoms count as bonded within 1.22 times the sum of their covalent radii plus 0.1 Å, and hollows of different stacking aren't told apart.", "search": "The learned potential PET-MAD began 18 scans and 40 guesses with the bonds half made, and refined the lowest, which it also tried at 24 other places. Another learned potential climbed from 32 copies of the lowest tops. DFT tried 2 of the lowest paths, and a lower one may exist. Moves between sites and conformers are taken to be faster than the step. One calculator jumped between all these structures, which is the likely cause of any warning on its trajectory's energy.", "known_errors": ["Against 15 barriers of small molecules on Ru, Rh, Ir and NiAl, derived from measurements (three are those of functionals that match molecular beams, one of them RPBE), the mean absolute error was 0.41 eV (46% of the mean size) in rev-vdW-DF2, 0.50 (55%) in r²SCAN+rVV10, 0.35 (39%) in optB88-vdW and 0.16 (18%) in RPBE. On average rev-vdW-DF2 put the 7 from the gas 0.56 eV (77%) too low, the 5 splittings on the surface 0.29 eV (31%) too low and the 3 recombinations 0.28 eV (22%) too high. In rev-vdW-DF2, 29 differences between them of over 0.2 eV (0.87 on average) were 58% off, and 86% had the right sign. So rev-vdW-DF2 missed our pass mark (0.2 eV and 25%, with differences under 50% off and 85% right in sign). RPBE met it. Trends between faces are barely tested. No measured case had a halogen, a precursor or a large ligand, or was on Mo or a silicide.", "A random 162 steps were searched again on PET-MAD alone, about three times as hard and from another seed. In rev-vdW-DF2 its top was over 0.1 eV lower (about 14% of a typical barrier) in 24, and that much higher in 11. Only 10 of the lower ones were converged saddles that lead to the products, and those were at most 0.5 eV lower.", "As a test of the program alone, VASP made r²SCAN+rVV10 single points on the same structures for 1099 steps of smaller fragments without spin. Its barriers differed from our DFT code's by a mean 0.004 eV (0.6% of their mean size), and by at most 0.03."], "outcome": "On the lowest proposed path DFT couldn't converge this step's saddle, so the barrier is only an estimate, which may be too high or too low. The top is no stationary point: DFT relaxed it with its reacting coordinates held where PET-MAD's path was highest, and with springs on any other bond within the adsorbate that was about to part. Its distances from the slab were held too, as a first relaxation slid away from that point or was otherwise unsound. ", "in_rev-vdW-DF2": {"apart": {"Cl*": "Cl to 2 Sc", "SiBr2Cl*": "Si to 1 Sc; Br to 2 Sc; Br to 1 Sc"}, "at_the_top": {"bonds_to_the_slab_Å": {"Cl3–Sc(s)": [2.87]}, "own_bonds_Å": {"Cl1–Si2": 2.06, "Si2–Cl3": 2.1, "Si2–Br4": 2.25, "Si2–Br5": 2.23}, "bader_charge_e": -0.32, "bader_charges_e": {"Cl1": -0.72, "Si2": 2.46, "Cl3": -0.79, "Br4": -0.65, "Br5": -0.62}, "work_function_eV": {"clean": 2.93, "with_it": 3.4}, "d_band_centre_of_the_bonded_atoms_when_clean_eV": 1.38, "largest_move_of_a_slab_atom_Å": 0.05, "wavenumbers_cm-1": "26i 14i 3 12 18 37 82 100 123 132 144 202 444 464 531", "structure_Å": "Cl1 0.00 0.00 5.74; Si2 1.53 -0.79 4.60; Cl3 1.64 0.40 2.86; Br4 1.07 -2.91 3.99; Br5 3.50 -0.63 5.63; Sc(s) 1.60 -0.19 0.05"}}, "notes": ["SiBr2Cl2* has no energy, as it relaxed to SiBrCl2* + Br*."], "doubts": ["Some of these results are doubtful; see the notes after them."], "notes_on_the_results": {"doubts": ["On PET-MAD the molecule broke as it landed in 98 of 112 tries, so it probably also has a faster way to split than this one."]}, "run_times": ["a search for a fragment's poses with the learned potential PET-MAD (69 atoms): 1,373 s on 16 vCPUs (Intel Xeon).", "a search for a step's saddles with the learned potential PET-MAD (69 atoms): 1,506 s on 16 vCPUs (AMD EPYC).", "rev-vdW-DF2 search for a saddle and its ends in our DFT code, with the learned potential PET-MAD choosing the steps, 3 runs (69 atoms): 625 to 2,976 s each on 16 vCPUs (Intel Xeon).", "rev-vdW-DF2 relaxation of a slab in our DFT code (64 atoms): 66 s on 16 vCPUs (Intel Xeon).", "rev-vdW-DF2 single point on a slab in our DFT code, with a search for lower electronic states, 3 runs (64 to 69 atoms): 44 to 680 s each on 16 vCPUs (Intel Xeon).", "r²SCAN+rVV10 single point on a slab in our DFT code, with a search for lower electronic states, 2 runs (64 to 69 atoms): 191 to 309 s each on 16 vCPUs (AMD EPYC, Intel Xeon).", "optB88-vdW single point on a slab in our DFT code, with a search for lower electronic states, 2 runs (64 to 69 atoms): 57 to 329 s each on 16 vCPUs (Intel Xeon).", "RPBE single point on a slab in our DFT code, with a search for lower electronic states, 2 runs (64 to 69 atoms): 38 to 52 s each on 16 vCPUs (AMD EPYC).", "searches for saddles and their ends with a learned potential, and not DFT (69 atoms): 41 s on one shared H100.", "rev-vdW-DF2 relaxation of a held top in our DFT code, with the learned potential PET-MAD choosing the steps, 2 runs (69 atoms): 54 to 74 s each on 16 vCPUs (AMD EPYC, Intel Xeon).", "rev-vdW-DF2 force constants of an adsorbate by finite differences in our DFT code (69 atoms): 612 s on 16 vCPUs (Intel Xeon)."]}